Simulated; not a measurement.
{"formula": "WB", "space_group": "I4_1/amd", "property": "the elastic constants, and the bulk, shear and Young's moduli", "method": {"name": "small strains, starting from the crystal as relaxed in SCAN", "program": "VASP 6.6.1", "run_in": "SCAN", "as_run": ["VASP strained the relaxed crystal, in SCAN."], "in_general": "The cell is strained slightly along each independent direction, its atoms are relaxed, and the elastic constants are read from the stresses, in the ground state's own method and magnetic order. The moduli are Hill's means for a dense polycrystal at 0 K. They say how a perfect crystal gives at first, and nothing of when it yields or breaks. Our DFT code, VASP or ABINIT gives the forces and stresses, and our own scripts fit the constants to them. Outside our DFT code they also relax the atoms, and they correct VASP's stress for its cutoff."}, "notes": ["VASP strained the relaxed crystal, in SCAN."], "structure": {"origin_choice": 2, "cell": {"a": 3.115, "c": 16.857}, "sites": [["W", "8e", 0, 0.25, 0.0724], ["B", "8e", 0, 0.25, 0.219]], "relaxed_in": "SCAN", "starting_structure": "a measured one from the Crystallography Open Database"}, "values": {"bulk_modulus_in_GPa": 367, "shear_modulus_in_GPa": 206, "Young's_modulus_in_GPa": 522}, "notes_on_the_results": {"notes": ["Elastic constants in GPa (atoms relaxed under strains of about 2%, x along a and y in the plane of a and b): C₁₁ = 597, C₁₂ = 252, C₁₃ = 249, C₃₃ = 610, C₄₄ = 221, C₆₆ = 248.", "A polycrystal, by Hill's mean: bulk modulus 367 GPa, shear modulus 206 GPa, Young's modulus 522 GPa, Poisson's ratio 0.26."]}, "run_times": {"this_calculation": ["The learned potential PET-OMat, finite-difference Hessian to precondition DFT's relaxation, 4 runs (8 atoms): 8 to 10 s each on 4 vCPUs (Intel Xeon), summing to 37 s.", "VASP, SCAN relaxation in a fixed cell for the elastic constants, 4 runs (8 atoms, 22×22×22 k-mesh): from 29 min to 93 min (both of those: 3 steps) on 32 vCPUs (AMD EPYC), summing to 4.4 h.", "Together these used 142 vCPU-hours."]}}